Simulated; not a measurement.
{"formula": "La2MgAu4Si3", "space_group": "P-4m2", "property": "plasma frequency and Fermi velocity", "method": {"name": "r²SCAN", "program": "The DFT code and BoltzTraP2 26.3.1", "known_error": "In our tests on 28 metals, its plasma frequencies missed the measured ones by 13% in the median and were mostly too high, most of all in the magnets Fe and FeSn, at 1.7 and 2.6 times the measured."}, "notes": ["BoltzTraP2 interpolated the bands from 654 irreducible k-points. The sums over the Fermi surface are at 300 K, without spin–orbit coupling. The plasma frequency is Drude's, unscreened. All electrons are taken to have one mean free path λ, which isn't calculated. Correlations that make electrons heavier are left out."], "structure": {"cell": {"a": 4.358, "c": 10.67}, "sites": [["La", "2g", 0, 0.5, 0.2627], ["Mg", "1a", 0, 0, 0], ["Au", "1c", 0.5, 0.5, 0.5], ["Au", "1d", 0, 0, 0.5], ["Au", "2g", 0, 0.5, 0.862], ["Si", "1b", 0.5, 0.5, 0], ["Si", "2g", 0, 0.5, 0.6319]], "relaxed_in": "r²SCAN", "starting_structure": "a calculated one from the Alexandria database"}, "values": {"plasma_frequency_eV": 4.26, "rms_fermi_velocity_1e5_m_per_s": 6.36, "resistivity_times_mean_free_path_1e-16_ohm_m2": 18.4, "lowest_plasma_frequency_eV": 3.94, "highest_plasma_frequency_eV": 4.41, "resistivity_times_mean_free_path_along_best_axis_1e-16_ohm_m2": 16.4, "resistivity_times_mean_free_path_along_worst_axis_1e-16_ohm_m2": 24.7}, "ground_state": {"method": "r²SCAN", "program": "dft", "energy_above_hull_meV_per_atom": 38, "magnetic_order": "none"}, "notes_on_the_results": {"notes": ["The plasma frequency is 4.41 eV in the ab plane and 3.94 along c, with a root mean square of 4.26. On their own k-mesh, these sums have 0.35 states per eV and atom at the Fermi level.", "The resistivity times λ is 16.4 × 10⁻¹⁶ Ω m² in the ab plane and 24.7 along c, with a harmonic mean of 18.4."]}, "run_times": {"this_property": ["r²SCAN single point with band energies (10 atoms, 256 k-points, bands at 50 k-points): 47 s on 4 vCPUs (Intel Xeon).", "r²SCAN single point with band energies, 6 runs (10 atoms, 256 k-points): from 16 s (bands at 105 k-points) to 57 s (bands at 320 k-points) on 16 vCPUs (Intel Xeon), summing to 4.0 min.", "BoltzTraP2, band interpolation and Boltzmann transport, 4 runs (10 atoms, 5 bands): from 7 s (50 irreducible k-points) to 13 s (654 irreducible k-points) on 4 vCPUs (Intel Xeon), summing to 39 s.", "Together these used 70 vCPU-minutes."]}}